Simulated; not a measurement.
{"formula": "SrLa3Te4", "space_group": "Cmmm", "property": "surface energy and work function", "of": {"face": "(1 1 0)", "terminations": ["SrLa, with 2 Te at 1.88 Å beneath it as cut", "2 Te, with 2 La at 1.87 Å beneath it as cut"]}, "method": {"name": "r²SCAN+rVV10 on a slab", "program": "dft", "known_error": "In our r²SCAN tests, work functions were 0.2 eV too low on average and up to 0.7 (37 faces of 16 crystals), and five elements' mean surface energies within 21% of measurement; compounds' are untested."}, "notes": ["The surface stress is rough: in our test on one face of a metal, it went from 0.8 to 1.9 N/m with the mesh and the thickness.", "The slab's two sides differ, so its energy and stress are their means, and any pair of numbers is in the order of the terminations.", "The slab is bare and stoichiometric. A learned potential (PET-OMat) chose its cut and starting positions, from which r²SCAN+rVV10 relaxed it, with its middle held. A reconstruction may have been missed, and no other thickness was tried.", "The values leave out spin–orbit coupling."], "structure": {"cell": {"a": 9.214, "b": 12.999, "c": 4.58}, "sites": [["Sr", "2a", 0, 0, 0], ["La", "2b", 0.5, 0, 0], ["La", "4f", 0.25, 0.25, 0.5], ["Te", "4h", 0.251, 0, 0.5], ["Te", "4i", 0, 0.2504, 0]], "relaxed_in": "r²SCAN+rVV10", "starting_structure": "a calculated one from the Alexandria database", "slab": {"atoms": 16, "thickness_A": 15.0, "surface_cell": {"a": 4.58, "b": 7.97, "gamma": 90.0}}}, "values": {"mean_surface_energy_J_per_m2": 1.06, "work_function_eV": [3.28, 4.99], "mean_tensile_surface_stress_averaged_over_directions_N_per_m": 0.1, "outer_atoms_move_out_from_slab_middle_A": [{"Sr": 0.09, "La": -0.23}, {"Te": -0.05}]}, "ground_state": {"method": "r²SCAN+rVV10", "program": "dft", "energy_above_hull_meV_per_atom": 26, "magnetic_order": "none"}, "notes_on_the_results": {"notes": ["The cut breaks 8.2 La–Te (3.25 Å) and 8.2 Sr–Te (3.25 to 3.26 Å) bonds per nm², for the two new faces together.", "Another cut of this face gives 1.03 J/m².", "Another cut of this face gives 1.0 J/m², as the mean of its two sides."]}, "run_times": {"this_property": ["The learned potential PET-OMat, first guess at the structure, which DFT may not use (8 atoms): 8 s on 4 vCPUs (Intel Xeon).", "The learned potential PET-OMat, screening and relaxations of candidate slabs, 3 runs (at most 112 atoms): from 29 s (1 face) to 96 s (13 faces) on 16 vCPUs, summing to 2.8 min.", "r²SCAN+rVV10 relaxation in a fixed cell, 5 runs (cell with vacuum): from 28 s (16 atoms, 32 k-points, 5 steps) to 2.5 min (32 atoms, 24 k-points, 5 steps) on 16 vCPUs, summing to 6.0 min.", "r²SCAN+rVV10 single point, 7 runs: from 24 s (8 atoms, 756 k-points) to 2.7 min (16 atoms, 432 k-points) on 16 vCPUs, summing to 9.4 min.", "r²SCAN+rVV10 single point, 3 runs: from 47 s (8 atoms, 720 k-points) to 2.2 min (32 atoms, 36 k-points, cell with vacuum) on 4 vCPUs (Intel Xeon 6975P-C), summing to 3.9 min.", "Together these used 5.1 vCPU-hours.", "These runs were for 5 cuts of its faces together."]}}